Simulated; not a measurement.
{"fragment": "H2O", "formula": "H2O", "covered_by": "dmbd*, 2 in the cell, or 1.2 a nm²", "abbreviations": {"dmbd": "2,3-dimethylbutadiene, C6H10"}, "face": "Ru(10-15)", "about": "Part of a network of reactions for the thermal atomic layer deposition of Ru on itself. The slab was cut from the crystal at rev-vdW-DF2's lattice (a = 2.711, c = 4.276 Å), and is 7.2 Å thick, with its lowest 50% of atoms held. It has narrow (0001) terraces, between steps of both close-packed sorts. In rev-vdW-DF2's tests of this slab with Cl, CO and an adatom, a finer k-mesh than the energies' moved an energy of adsorption by up to 0.01 eV (0.6%), a wider cell (where the site was the same) by 0.01 eV (0.6%), and more held layers by 0.13 eV (7.0%), where the percentages are of those energies' mean size.", "method": "Plane-wave PAW DFT in our DFT code. rev-vdW-DF2 made the structures and vibrations, from starts that learned potentials proposed, and r²SCAN+rVV10, optB88-vdW and RPBE are single points on those structures. optB88-vdW is close kin to rev-vdW-DF2, so their agreement shows little. RPBE has no dispersion, so it binds large fragments too weakly, to the slab and to each other. A star marks what is adsorbed. Energies are electronic, with no zero-point energy unless they say so. PET-MAD ran with D3 dispersion. The slab is Ru100, with its lowest 50 atoms held, in a cell of 1.69 nm² by 25 Å, with a dipole correction. Its k-mesh is 2×2 shifted for structures and 2×2 shifted for energies, which are extrapolated from a Gaussian smearing of 0.2 eV. Each energy had a search for lower electronic states. rev-vdW-DF2's also tested for a magnet, and the other methods have spin only where it found one. In a bond or a structure the slab's atoms are marked (s) and the layer's (l), and z is from the slab's highest atom under the layer alone. Atoms count as bonded within 1.22 times the sum of their covalent radii plus 0.1 Å, and hollows of different stacking aren't told apart. Wavenumbers are with the slab held still, so by the reduced mass the stretch of a bond to one of its atoms is too low, by up to about half where that atom is much the lighter. The layer is held still too, so the stretch of a heavy atom's bond to one of its light atoms can be several times too low. The layer's copies are spectators, and whatever the equation names is added to them. Every structure has that same count, which stay whole on the slab but are arranged anew, and its energy is taken against the layer alone, as its own search arranged it, which needn't be the lowest way. What is added can squeeze the spectators into the rest of a small cell, which can cost more than on a wide face at this coverage. Only a metal atom that is added, bare or in a complex, may bond to spectators, and not if one of its ligands is their like. Any other bond to one counts as another species, and so as another step. Whether such a layer would form, or last at a process's temperature, isn't tested here.", "the_layer_alone_in_rev-vdW-DF2": {"copies_by_their_bonds": {"C to 1 Ru (×3); C to 2 Ru": 1, "C to 1 Ru (×2); C to 2 Ru (×2)": 1}}, "known_errors": ["Against 9 binding energies of H, O and small molecules on Ru, Rh and Ir, derived from measurements, the mean absolute error was 0.33 eV (29% of the mean size) in rev-vdW-DF2, 0.49 (43%) in r²SCAN+rVV10, 0.33 (29%) in optB88-vdW and 0.29 (25%) in RPBE. In rev-vdW-DF2, all of them were too strong. RPBE's error is mostly that of NH₃ and two alkanes, which it binds too weakly or not at all. In rev-vdW-DF2, 7 differences between them of over 0.2 eV (0.61 on average) were 25% off, and 100% had the right sign. So rev-vdW-DF2 missed our pass mark (0.2 eV and 25%, with differences under 50% off and 85% right in sign). Trends between faces are barely tested. No measured case had a halogen, a precursor or a large ligand, or was on Mo or a compound.", "That check is of clean faces. Among spectators only two values were checked, water's binding among O on Ru and CO's barrier to burning among O on Rh (with 0.44 of a layer, against the measured 0.5), and the mean absolute error was 0.18 eV (20% of the mean size) in rev-vdW-DF2, 0.33 (37%) in r²SCAN+rVV10, 0.18 (21%) in optB88-vdW and 0.27 (30%) in RPBE. These are too few for a pass.", "A lower arrangement may exist. A fragment that is no step's reactant has seldom had such a start.", "Of 161 random states and tops on covered faces, a search twice as long from another seed found one lower by over 0.1 eV for 29 (18%), by 1.12 eV at most, and only a higher one for 25. It found one for 1 of the 2 that had none.", "In 14 random cases with no spin in the narrower cells, VASP's r²SCAN+rVV10 gave the saddles' heights over their two ends within 0.008 eV of this program's on average (1.0% of their mean size), and 0.04 eV at worst."], "search": "The learned potential PET-MAD relaxed 66 starts, and then 32 changes to the lowest. Another learned potential relaxed the lowest again. DFT relaxed 4 of the proposed structures.", "reaction": "H2O(g) → H2O*", "its_energy_eV": {"covered": {"rev-vdW-DF2": -0.81, "r²SCAN+rVV10": -0.96, "optB88-vdW": -0.81, "RPBE": -0.34, "range": "0.62 eV, 85% of their mean size (0.15 eV without RPBE)", "signs": "agree"}, "clean": {"rev-vdW-DF2": -0.84, "r²SCAN+rVV10": -1.0, "optB88-vdW": -0.83, "RPBE": -0.41}}, "rise_from_the_clean_face_eV": {"rev-vdW-DF2": 0.02, "r²SCAN+rVV10": 0.04, "optB88-vdW": 0.02, "RPBE": 0.07, "range": "0.05 eV, of values near zero (0.02 eV without RPBE)", "signs": "too near zero to tell"}, "in_rev-vdW-DF2": {"bonded": "O to 1 Ru", "bonded_on_the_clean_face": "O to 1 Ru", "bonds_to_the_slab_Å": {"O1–Ru(s)": [2.27]}, "own_bonds_Å": {"O1–H2": 0.98, "O1–H3": 0.99}, "bader_charge_e": -0.0, "bader_charges_e": {"O1": -1.11, "H2": 0.56, "H3": 0.55}, "work_function_eV": {"the_layer_alone": 4.11, "with_it": 4.09}, "wavenumbers_cm-1": "96 109 184 247 559 630 1538 3314 3490", "to_the_nearest_spectators_Å": ["O1–H(l) 2.54", "H2–H(l) 4.30"], "structure_Å": "O1 0.00 0.00 1.54; H2 -0.74 0.64 1.45; H3 -0.37 -0.82 1.13; Ru(s) 1.36 0.64 -0.16; H(l) 1.85 -1.50 2.42; H(l) -4.47 2.67 2.14"}, "notes": ["Some of the clean face's values are from a cell of another width."], "run_times": ["a search for a fragment's layers with the learned potential PET-MAD (180 atoms): 2,942 s on 16 vCPUs (AMD EPYC).", "anneals by molecular dynamics, and relaxations with a learned potential, and not DFT (132 atoms): 115 s on one shared H100.", "relaxations with a learned potential, and not DFT, 2 runs (132 to 135 atoms): 2 s each on one shared H100.", "rev-vdW-DF2 relaxation of a slab in our DFT code, 8 runs (132 to 135 atoms): 190 to 775 s each on 16 vCPUs (AMD EPYC, Intel Xeon).", "rev-vdW-DF2 single point on a slab in our DFT code, with a search for lower electronic states, 3 runs (132 to 135 atoms): 56 to 866 s each on 16 vCPUs (AMD EPYC, Intel Xeon).", "a search for a fragment's poses with the learned potential PET-MAD (103 atoms): 220 s on 16 vCPUs (Intel Xeon).", "a search for a fragment's poses among spectators with the learned potential PET-MAD (135 atoms): 662 s on 16 vCPUs (AMD EPYC).", "r²SCAN+rVV10 single point on a slab in our DFT code, with a search for lower electronic states, 2 runs (132 to 135 atoms): 345 to 828 s each on 16 vCPUs (AMD EPYC, Intel Xeon).", "optB88-vdW single point on a slab in our DFT code, with a search for lower electronic states, 2 runs (132 to 135 atoms): 97 to 99 s each on 16 vCPUs (AMD EPYC, Intel Xeon).", "RPBE single point on a slab in our DFT code, with a search for lower electronic states, 2 runs (132 to 135 atoms): 42 to 71 s each on 16 vCPUs (AMD EPYC, Intel Xeon).", "rev-vdW-DF2 force constants of an adsorbate by finite differences in our DFT code (135 atoms): 2,066 s on 16 vCPUs (Intel Xeon)."]}